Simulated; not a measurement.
{"step": "SiH3SiH2* → SiH3* + SiH2*", "face": "CoSi₂(110)", "about": "Part of a network of reactions for the thermal atomic layer deposition of CoSi2 on itself. The slab was cut from the crystal at rev-vdW-DF2's lattice (a = 5.349 Å), and is 7.6 Å thick, with its lowest 60% of atoms held and Co and Si outermost. In rev-vdW-DF2 its surface energy is 16% above that of the lowest face that was tried, (111), at chemical potentials midway between those of the film's equilibria with its two neighbouring solids. In rev-vdW-DF2's tests of this slab with Cl, CO and an adatom, a finer k-mesh than the energies' moved an energy of adsorption by up to 0.03 eV (1.8%), a wider cell (where the site was the same) by 0.02 eV (1.3%), and more held layers by 0.03 eV (1.8%), where the percentages are of those energies' mean size.", "method": "Plane-wave PAW DFT in our DFT code. rev-vdW-DF2 made the structures and vibrations, from starts that learned potentials proposed, and r²SCAN+rVV10, optB88-vdW and RPBE are single points on those structures. optB88-vdW is close kin to rev-vdW-DF2, so their agreement shows little, and RPBE has no dispersion, so it binds large fragments too weakly. A star marks what is adsorbed. Each fragment is alone in its cell on a clean face, where a film that grows is crowded and rough. Energies are electronic, with no zero-point energy unless they say so. The slab is Co30Si60, with its lowest 54 atoms held, in a cell of 1.21 nm² by 25 Å, with a dipole correction. Its k-mesh is 2×2 shifted for structures and 3×3 shifted for energies, which are extrapolated from a Gaussian smearing of 0.2 eV. Each energy had a search for lower electronic states. rev-vdW-DF2's also tested for a magnet, and the other methods have spin only where it found one. Wavenumbers are with the slab held still, so by the reduced mass the stretch of a bond to one of its atoms is too low, by up to about half where that atom is much the lighter. Reactants and products are each at their lowest found, and apart, from runs that aren't among those timed here. Atoms count as bonded within 1.22 times the sum of their covalent radii plus 0.1 Å, and hollows of different stacking aren't told apart.", "search": "The learned potential PET-MAD began 18 scans and 40 guesses with the bonds half made, and refined the lowest, which it also tried at 24 other places. Another learned potential climbed from 32 copies of the lowest tops. A second search began from a low pose of SiH3SiH2* that DFT had relaxed, and DFT also tried pulling that apart. DFT tried 1 of the lowest paths, and a lower one may exist. Moves between sites and conformers are taken to be faster than the step. One calculator jumped between all these structures, which is the likely cause of any warning on its trajectory's energy.", "known_errors": ["Against 15 barriers of small molecules on Ru, Rh, Ir and NiAl, derived from measurements (three are those of functionals that match molecular beams, one of them RPBE), the mean absolute error was 0.41 eV (46% of the mean size) in rev-vdW-DF2, 0.50 (55%) in r²SCAN+rVV10, 0.35 (39%) in optB88-vdW and 0.16 (18%) in RPBE. On average rev-vdW-DF2 put the 7 from the gas 0.56 eV (77%) too low, the 5 splittings on the surface 0.29 eV (31%) too low and the 3 recombinations 0.28 eV (22%) too high. In rev-vdW-DF2, 29 differences between them of over 0.2 eV (0.87 on average) were 58% off, and 86% had the right sign. So rev-vdW-DF2 missed our pass mark (0.2 eV and 25%, with differences under 50% off and 85% right in sign). RPBE met it. Trends between faces are barely tested. No measured case had a halogen, a precursor or a large ligand, or was on Mo or a silicide.", "A random 162 steps were searched again on PET-MAD alone, about three times as hard and from another seed. In rev-vdW-DF2 its top was over 0.1 eV lower (about 14% of a typical barrier) in 24, and that much higher in 11. Only 10 of the lower ones were converged saddles that lead to the products, and those were at most 0.5 eV lower.", "As a test of the program alone, VASP made r²SCAN+rVV10 single points on the same structures for 1099 steps of smaller fragments without spin. Its barriers differed from our DFT code's by a mean 0.004 eV (0.6% of their mean size), and by at most 0.03."], "outcome": "The top is a saddle that was converged on DFT's forces, with a negative curvature along its mode. DFT relaxations from its two sides gave the structures before and after it. Those could stop at 0.05 eV/Å, so either may be a shelf and no true minimum.", "top_above_the_reactants_eV": {"rev-vdW-DF2": 0.52, "r²SCAN+rVV10": 0.53, "optB88-vdW": 0.49, "RPBE": 0.49, "range": "0.04 eV, 8% of their mean size (0.04 eV without RPBE)"}, "reaction_energy_eV": {"rev-vdW-DF2": -0.05, "r²SCAN+rVV10": -0.15, "optB88-vdW": -0.02, "RPBE": -0.06, "range": "0.13 eV, of values near zero (0.13 eV without RPBE)", "signs": "too near zero to tell"}, "rates": {"about": "By transition-state theory, at kT/h over the highest in free energy of the top and the two sides, with no tunnelling, diffusion or count of equivalent paths. Where two fragments meet, a constant is per site, and is to be multiplied by both coverages. The adsorbate's atoms vibrate harmonically on a rigid slab, with imaginary modes and those under 50 cm⁻¹ raised to that, which understates the entropy of what is loosely bound.", "°C": [200, 300, 400], "forward": {"rev-vdW-DF2_zero_point_change_to_the_top_eV": 0.03, "rev-vdW-DF2_prefactor_over_the_top_at_300_°C_per_s": "4.8e+12", "log10_rate_constant_per_s": {"rev-vdW-DF2": [6.9, 7.9, 8.6], "r²SCAN+rVV10": [6.7, 7.7, 8.5], "optB88-vdW": [7.2, 8.1, 8.8], "RPBE": [7.2, 8.1, 8.8], "range": [0.5, 0.4, 0.3], "range_without_RPBE": [0.5, 0.4, 0.3]}}, "backward": {"rev-vdW-DF2_zero_point_change_to_the_top_eV": 0.01, "rev-vdW-DF2_prefactor_over_the_top_at_300_°C_per_s": "5.7e+12", "log10_rate_constant_per_s": {"rev-vdW-DF2": [6.7, 7.7, 8.5], "r²SCAN+rVV10": [5.4, 6.7, 7.6], "optB88-vdW": [7.3, 8.2, 8.9], "RPBE": [6.9, 7.9, 8.7], "range": [1.9, 1.5, 1.3], "range_without_RPBE": [1.9, 1.5, 1.3]}}}, "in_rev-vdW-DF2": {"apart": {"SiH3SiH2*": "Si to 1 Co and 1 Si; H to 1 Co (×2); Si to 1 Co and 2 Si", "SiH2*": "Si to 1 Co and 2 Si; H to 1 Co", "SiH3*": "Si to 1 Co and 1 Si; H to 1 Co"}, "along_the_path": {"before": {"eV_against_the_top_on_the_structures_mesh": -0.2, "parting_Si1–Si4_Å": 2.84, "bonded": "Si to 1 Co and 1 Si; Si to 2 Co and 2 Si; H to 1 Co"}, "top": {"eV_against_the_top_on_the_structures_mesh": 0.0, "parting_Si1–Si4_Å": 3.38, "bonded": "Si to 1 Co and 1 Si; Si to 1 Co and 2 Si; H to 1 Co"}, "after": {"eV_against_the_top_on_the_structures_mesh": -0.51, "parting_Si1–Si4_Å": 4.25, "bonded": "Si to 1 Co and 2 Si; Si to 1 Co and 1 Si; H to 1 Co"}}, "at_the_top": {"bonds_to_the_slab_Å": {"Si1–Co(s)": [2.28], "Si1–Si(s)": [2.34], "Si4–Co(s)": [2.34], "Si4–Si(s)": [2.38, 2.85], "H5–Co(s)": [1.59]}, "own_bonds_Å": {"Si1–H2": 1.5, "Si1–H3": 1.49, "Si4–H5": 1.71, "Si4–H6": 1.5, "Si4–H7": 1.5}, "bader_charge_e": 0.28, "bader_charges_e": {"Si1": 1.44, "H2": -0.63, "H3": -0.65, "Si4": 1.84, "H5": -0.44, "H6": -0.63, "H7": -0.64}, "work_function_eV": {"clean": 5.09, "with_it": 4.88}, "d_band_centre_of_the_bonded_atoms_when_clean_eV": -1.17, "largest_move_of_a_slab_atom_Å": 0.22, "wavenumbers_cm-1": "93i 97 153 191 297 329 366 453 470 499 550 590 603 903 949 1062 1598 2103 2108 2111 2137", "structure_Å": "Si1 0.00 0.00 1.90; H2 -0.47 -0.83 3.06; H3 0.98 1.01 2.41; Si4 -2.60 2.15 2.00; H5 -2.70 3.84 1.75; H6 -3.79 1.85 2.86; H7 -1.41 2.11 2.90; Co(s) -1.42 0.27 0.14; Si(s) 0.55 -1.29 0.03; Co(s) -2.64 3.62 0.17; Si(s) -0.63 2.43 -0.03; Si(s) -3.35 1.39 -0.13"}}, "doubts": ["Some of these results are doubtful; see the notes after them."], "notes_on_the_results": {"doubts": ["SiH3SiH2* is 0.27 eV higher in rev-vdW-DF2 in the lowest pose found with no bond past the usual limit."]}, "run_times": ["a search for a fragment's poses with the learned potential PET-MAD (97 atoms): 432 s on 16 vCPUs (Intel Xeon).", "a search for a step's saddles with the learned potential PET-MAD, 2 runs (97 atoms): 1,920 to 1,988 s each on 16 vCPUs (AMD EPYC, Intel Xeon).", "rev-vdW-DF2 search for a saddle and its ends in our DFT code, with the learned potential PET-MAD choosing the steps, 3 runs (97 atoms): 688 to 4,104 s each on 16 vCPUs (AMD EPYC, Intel Xeon).", "rev-vdW-DF2 relaxation of a slab in our DFT code (90 atoms): 25 s on 16 vCPUs (AMD EPYC).", "rev-vdW-DF2 single point on a slab in our DFT code, with a search for lower electronic states, 3 runs (90 to 97 atoms): 59 to 470 s each on 16 vCPUs (AMD EPYC, Intel Xeon).", "r²SCAN+rVV10 single point on a slab in our DFT code, with a search for lower electronic states, 2 runs (90 to 97 atoms): 132 to 143 s each on 16 vCPUs (AMD EPYC).", "optB88-vdW single point on a slab in our DFT code, with a search for lower electronic states, 2 runs (90 to 97 atoms): 154 to 164 s each on 16 vCPUs (Intel Xeon).", "RPBE single point on a slab in our DFT code, with a search for lower electronic states, 2 runs (90 to 97 atoms): 38 to 53 s each on 16 vCPUs (AMD EPYC).", "searches for saddles and their ends with a learned potential, and not DFT (97 atoms): 20 s on one shared H100.", "rev-vdW-DF2 force constants of an adsorbate by finite differences in our DFT code, 2 runs (97 atoms): 775 to 910 s each on 16 vCPUs (Intel Xeon)."]}